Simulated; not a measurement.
{"formula": "LaMgCo", "space_group": "P-62m", "property": "relaxed structure and formation energy", "method": {"name": "r²SCAN", "program": "dft", "known_error": "On magnetic metals in our tests, it missed measured formation enthalpies by 0.08 eV per atom and volumes by 2% on average. Its competing phases and elements may have used any of our builds. Put on one zero, their energies agreed within 0.13 meV per atom in nine of ten, but about one magnetic run in fifty ended in another state."}, "notes": ["A learned potential took the relaxation's first steps, and DFT finished it. No distortion of lower symmetry was looked for, except any that an order of spins or orbitals brings, so the crystal may be unstable against one.", "The hull is built from a list of measured and predicted phases of these elements, in the same method. Most of those were relaxed by a learned potential and then loosely by DFT, which in a few left the potential's cell as it was.", "In our tests the cohesive energies of 22 transition metals missed by 0.4 eV per atom on average, and a compound carries its elements' errors in proportion.", "The states at the Fermi level are averaged over about 0.1 eV.", "A label such as Co1 counts that element's sites, in the structure's order.", "The formation energy is relative to double hcp La, hcp Mg and ferromagnetic fcc Co (lower in r²SCAN than its usual form).", "r²SCAN puts the magnetic metals Cr, Fe and Co too low in energy beside many of their compounds, so one that has been made can seem unstable, most of all where that element is among its competing phases. In our tests, the formation energies of CoSb, Co₂P, Zr₂Co, HfCo₂, FeGe, FeSi and Cr₃Si lay about 0.1 to 0.2 eV per atom above measured ones, but those of Pt's alloys with Cr or Fe (CrPt₃, FePt, FePt₃ and Fe₃Pt) lay about as far below.", "r²SCAN can give a metal moments that are too large, or that the real one lacks, and can choose the wrong order."], "caution": "Some of these results are doubtful; see the notes after them.", "structure": {"cell": {"a": 7.745, "c": 4.04}, "sites": [["La", "3f", 0.4189, 0, 0], ["Mg", "3g", 0.7664, 0, 0.5], ["Co", "1a", 0, 0, 0], ["Co", "2d", "1/3", "2/3", 0.5]], "relaxed_in": "r²SCAN", "before_relaxation": {"source": "a calculated one from the Alexandria database", "space_group": "P-62m", "cell": {"a": 7.429, "c": 4.078}, "sites": [["La", "3f", 0.4161, 0, 0], ["Mg", "3g", 0.7644, 0, 0.5], ["Co", "1a", 0, 0, 0], ["Co", "2d", "1/3", "2/3", 0.5]]}}, "values": {"formation_energy_eV_per_atom": 0.065, "energy_above_hull_meV_per_atom": 164, "cohesive_energy_eV_per_atom": 3.39, "band_gap_eV": 0.0, "states_at_fermi_level_per_eV_per_atom": 0.76, "unenhanced_sommerfeld_coefficient_mJ_per_K2_per_mol_of_atoms": 1.78, "density_g_per_cm3": 5.27, "volume_Å3_per_atom": 23.32, "magnetic_order": "antiferromagnetic", "kind_of_order_is_decided_in_this_method": true, "net_moment_μB_per_formula_unit": 0.0, "dimensions_of_bonding": 3, "is_polar": false, "nearest_neighbours_Å": {"Mg–Co": 2.71, "La–Co": 3.08}, "neighbours": {"La": "5 Co (4 at 3.08 and 1 at 3.24 Å), 6 Mg (2 at 3.36 and 4 at 3.47 Å) and 6 La (4 at 4.02 and 2 at 4.04 Å)", "Mg": "4 Co (2 at 2.71 and 2 at 3.04 Å, the nearest two 96° apart), 2 Mg at 3.13 Å and 6 La (2 at 3.36 and 4 at 3.47 Å)", "Co1": "6 Mg at 2.71 Å and 3 La at 3.24 Å", "Co2": "3 Mg at 3.04 Å and 6 La at 3.08 Å"}, "lowest_mixture_of_other_formulas": [{"formula": "LaMg3", "space_group": "Fm-3m", "share_of_atoms": 0.444, "formation_energy_eV_per_atom": -0.152, "structure_is_from": "the Materials Project"}, {"formula": "LaCo", "space_group": "P6_3/mmc", "share_of_atoms": 0.333, "formation_energy_eV_per_atom": -0.07, "structure_is_from": "our own calculations"}, {"formula": "LaCo3", "space_group": "R-3m", "share_of_atoms": 0.222, "formation_energy_eV_per_atom": -0.036, "structure_is_from": "Alexandria"}], "energy_above_that_mixture_meV_per_atom": 164}, "notes_on_the_results": {"notes": ["Another structure of this formula, one from Alexandria in space group Cmcm, lies 87 meV per atom below the crystal. That structure has a formation energy of −0.022 eV per atom and 24.4 Å³ per atom, and is listed with 6 atoms in its primitive cell. On its own mesh of k-points, that structure's gap is zero in r²SCAN.", "In its magnetic order, a distortion strains the crystal by up to 1.9% and shifts atoms by up to 0.05 Å, which is averaged out in the structure that is given."]}, "run_times": {"relaxation_and_ground_state": ["The learned potential PET-OMat, first guess at the structure, which DFT may not use (9 atoms): 10 s on 4 vCPUs (AMD EPYC).", "r²SCAN single point, 5 runs (9 atoms): from 22 s (54 k-points, spin-polarised) to 48 s (360 k-points, spin-polarised, light settings) on 4 vCPUs (Intel Xeon), summing to 3.1 min.", "r²SCAN single point, 13 runs (spin-polarised): from 25 s (18 atoms, 5×5×5 k-mesh, light settings) to 3.4 min (18 atoms, 240 k-points) on 16 vCPUs (Intel Xeon), summing to 17 min.", "r²SCAN relaxation, 4 runs (spin-polarised): from 32 s (9 atoms, 225 k-points, 6 steps) to 2.1 min (18 atoms, 135 k-points, 5 steps) on 16 vCPUs (Intel Xeon), summing to 6.1 min.", "r²SCAN single point (9 atoms, 250 k-points, spin-polarised, light settings): 76 s on 4 vCPUs (Intel Xeon).", "r²SCAN single point with band energies (18 atoms, 240 k-points, bands at 124 k-points, spin-polarised): 3.4 min on 16 vCPUs (Intel Xeon).", "Together these used 7.4 vCPU-hours."]}}